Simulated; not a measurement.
{"formula": "Mg2TaN3", "space_group": "Cmc2_1", "property": "band gap under pressure", "method": {"name": "r²SCAN, from cells of slightly less and more volume with the shape and atoms relaxed, at 0 K", "program": "dft", "known_error": "In our tests of r²SCAN on nine mostly stiff crystals without moments, the gap's dE/d ln V was on average 1.0 eV from the measured one and its dE/dP 7 meV per GPa, though a soft crystal's error per GPa can be many times that."}, "notes": ["The slopes leave out spin–orbit coupling, which can change them.", "The remaining notes are on the crystal's structure and ground state.", "The gap in r²SCAN is typically 20 to 30% too narrow, by our tests."], "caution": "Some of these results are doubtful; see the notes after them.", "structure": {"cell": {"a": 10.123, "b": 5.94, "c": 5.259}, "sites": [["Mg", "8b", 0.1696, 0.1612, 0], ["Ta", "4a", 0, 0.3321, 0.4995], ["N", "4a", 0, 0.3498, 0.876], ["N", "8b", 0.1557, 0.176, 0.3994]], "relaxed_in": "r²SCAN", "starting_structure": "a calculated one from the Materials Project"}, "values": {"gap_slope_with_pressure_meV_per_GPa": -4.8, "gap_slope_with_log_volume_eV": 0.61, "least_direct_gap_slope_with_log_volume_eV": -0.06, "hydrostatic_bulk_modulus_GPa": 127}, "ground_state": {"method": "r²SCAN", "program": "dft", "energy_above_hull_meV_per_atom": 53, "band_gap_eV": 3.42, "band_gap_with_spin_orbit_eV": 3.38, "magnetic_order": "none"}, "notes_on_the_results": {"notes": ["With 2% less and more volume (steps of 0.02 in ln V), and the shape and atoms relaxed, the pressure changes by +2.59 and −2.47 GPa, which is a bulk modulus of 127 GPa. Each 1% of volume changes a by 0.24%, b by 0.17% and c by 0.59%.", "The r²SCAN gap changes by −11 meV when squeezed and by +13 meV when stretched, so dE/d ln V is 0.61 eV and dE/dP is −4.8 meV per GPa.", "The least direct gap changes by +2 meV when squeezed and by 0 meV when stretched, so its dE/d ln V is −0.06 eV and its dE/dP is 0.4 meV per GPa. The two sides differ, so that slope is rough.", "A slope of under 1 eV in the volume is within the method's error, so even its sign is unsure.", "The remaining notes are on the crystal's structure and ground state.", "The crystal lies 53 meV per atom above another structure of this formula, one built by analogy with a form of Mg₂NbN₃, in space group C2/m."]}, "run_times": {"this_property": ["r²SCAN relaxation in a fixed cell, 7 runs (12 atoms, 240 k-points): from 10 s (3 steps) to 16 s (2 steps) on 16 vCPUs (AMD EPYC), summing to 86 s.", "r²SCAN relaxation in a fixed cell (12 atoms, 240 k-points, 5 steps): 33 s on 4 vCPUs (AMD EPYC 9R45).", "r²SCAN single point with band energies, 3 runs (12 atoms, 72 k-points, bands at 50 k-points): 13 to 14 s each on 4 vCPUs (AMD EPYC), summing to 40 s.", "Together these used 28 vCPU-minutes."]}}